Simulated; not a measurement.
{"formula": "Gd2O2Se", "space_group": "P-3m1", "property": "orbital make-up of the electronic states", "method": {"name": "r²SCAN, with Löwdin's projections of the states", "program": "our DFT code", "known_error": "In our tests on 61 crystals, our DFT code and VASP agreed within 0.05 eV on a centre and 1 point on a share nine times in ten, but another choice of orbitals often changes a share by 10 to 60% of itself, and typically moves a centre by 0.1 eV, or by 0.3 for an early metal's d and 0.7 for a metal's p."}, "notes": ["Our DFT code projects the states on free atoms' orbitals, made orthogonal by Löwdin's method, and our own script averages over energy, so counts and shares are approximate.", "A shell's centre is the mean energy of the middle 80% of its filled states, over all its element's atoms, and its marks are the means around their 10% and 90% points. Its count includes its share of the bonds, so a formally empty shell has one too.", "What a shell has below the lowest energy that is counted, as in the 2s bands of N, O and F, is left out, so its count can be short.", "r²SCAN puts Gd's filled 4f states about 3 eV too high, and its empty ones too low.", "Energies are from the valence-band top, and states are counted down to −12 eV. A shell may have gaps between its marks, so its centre is a mean and needn't be a level. Weight in a distant band can pull a mark far out, and the centre too.", "The shares of the highest filled and the lowest empty state are means over any states that are degenerate with them. Those within 0.3 eV can differ, since a flatter band nearby can outweigh that state.", "The rest of the states lies in shells that aren't named, such as most elements' outer s, or in no orbital, as between the atoms. Most metals' empty p shells aren't projected on, so their neighbours' counts and shares take in part of that weight.", "The d shell of Gd is wide enough to take in part of the neighbours' states, so its weight in the filled states can be too high.", "These states are calculated without spin–orbit coupling, which would split Gd 4f and Se 4p.", "The remaining notes are on the crystal's structure and ground state.", "The gap in r²SCAN is typically 20 to 30% too narrow, by our tests.", "r²SCAN can choose the wrong magnetic order, or give one to a crystal that really has none."], "caution": "The crystal's structure or ground state is in some doubt; see the notes after the results.", "values": {"filled_shells": {"Gd 5d": {"electrons_per_atom": 1.4, "centre_eV": -3.29, "lower_mark_eV": -6.6, "upper_mark_eV": -1.4}, "Gd 4f": {"electrons_per_atom": 7.1, "centre_eV": -3.78, "lower_mark_eV": -4.1, "upper_mark_eV": -3.2}, "O 2p": {"electrons_per_atom": 4.9, "centre_eV": -3.21, "lower_mark_eV": -4.3, "upper_mark_eV": -1.7}, "Se 4p": {"electrons_per_atom": 4.7, "centre_eV": -1.69, "lower_mark_eV": -3.4, "upper_mark_eV": -0.6}}, "shares_within_0.3_eV_of_the_valence_band_top_percent": {"Se 4p": 80, "O 2p": 8, "Gd 5d": 7, "Gd 4f": 4, "the rest": 1}, "shares_within_0.3_eV_of_the_conduction_band_bottom_percent": {"Gd 5d": 47, "Gd 4f": 36, "O 2p": 5, "Se 4p": 1, "the rest": 11}, "shares_of_the_highest_filled_state_percent": {"Se 4p": 83, "O 2p": 8, "Gd 4f": 4, "Gd 5d": 3, "the rest": 1}, "shares_of_the_lowest_empty_state_percent": {"Gd 4f": 38, "Gd 5d": 24, "O 2p": 2, "the rest": 35}}, "structure": {"cell": {"a": 3.891, "c": 6.878}, "sites": [["Gd", "2d", "1/3", "2/3", 0.2898], ["O", "2d", "1/3", "2/3", 0.6251], ["Se", "1a", 0, 0, 0]], "relaxed_in": "r²SCAN", "starting_structure": "a measured one from the Crystallography Open Database"}, "ground_state": {"method": "r²SCAN", "program": "our DFT code", "energy_above_hull_meV_per_atom": 0, "magnetic_order": "antiferromagnetic"}, "notes_on_the_results": {"notes": ["The remaining notes are on the crystal's structure and ground state.", "Learned potentials relaxed some other structures of this formula and put them higher, and DFT didn't calculate them, so one may still be lower."]}, "run_times": {"this_property": ["Our DFT code, r²SCAN single point with density of states (10 atoms, 196 k-points, 2,025-point k-mesh for the density of states, spin-polarised): 62 s on 16 vCPUs (AMD EPYC)."]}}